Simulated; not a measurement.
{"formula": "Li2NpPuS4", "space_group": "P2/m", "property": "magnetic ground state among collinear orders", "method": {"name": "r²SCAN", "program": "dft", "known_error": "On compounds of Ce, Yb and the actinides in our tests, it told rightly whether a magnet has a net moment or is an antiferromagnet in 29 of 41, and gave moments to 30 of 43 that have no magnetic order."}, "notes": ["The moments are spins alone, and a site's is that within a sphere whose radius is about 0.4 of its atom's shortest bond.", "A label such as S1 counts that element's sites, in the structure's order.", "The values with spin–orbit coupling rest on a further run, with no atom moved and the spins started along c. All the others leave it out. A small change in an actinide's spin doesn't show that the coupling matters little.", "A partly filled 5f shell has several states in r²SCAN, and a calculation can end in one that is up to 0.1 eV per atom above the lowest, with another gap and another ranking of the magnetic orders.", "The moments on neptunium and plutonium are the spins alone, without the orbital moment, which opposes the spin and is usually as large or larger. The real moments on neptunium and plutonium, and their order, may be quite different, or they may vanish. With five 5f electrons plutonium's real moment is about 1 μB at most, and with six it is zero, so a larger spin here doesn't mean a larger real moment.", "r²SCAN puts the filled 5f levels of neptunium and plutonium too high and the empty ones too low, so the real gap may be much wider than r²SCAN's."], "caution": "Some of these results are doubtful; see the notes after them.", "structure": {"cell": {"a": 6.587, "b": 4.038, "c": 6.946, "beta": 110.6}, "sites": [["Li", "1a", 0, 0, 0], ["Li", "1f", 0, 0.5, 0.5], ["Np", "1e", 0.5, 0.5, 0], ["Pu", "1g", 0.5, 0, 0.5], ["S", "2m", 0.2465, 0, 0.7484], ["S", "2n", 0.2472, 0.5, 0.2492]], "relaxed_in": "r²SCAN", "starting_structure": "a calculated one from the Alexandria database"}, "values": {"magnetic_order": "ferromagnetic", "kind_of_order_is_decided_in_this_method": false, "net_moment_μB_per_formula_unit": 9.0, "magnetisation_T": 0.61, "site_moments_μB": {"Np": 3.61, "Pu": 4.75, "S1": -0.04, "S2": -0.06}, "with_spin_orbit": {"sizes_of_spin_moments_μB": {"Np": 3.45, "Pu": 4.57}, "net_spin_moment_μB_per_formula_unit": 8.72}, "without_it_on_the_same_k_points": {"sizes_of_spin_moments_μB": {"Np": 3.61, "Pu": 4.75}, "net_spin_moment_μB_per_formula_unit": 9.0}, "list_of_orders": null}, "ground_state": {"method": "r²SCAN", "program": "dft", "energy_above_hull_meV_per_atom": 17}, "notes_on_the_results": {"notes": ["A run with spin–orbit coupling can settle in several states, so it was started both afresh and from the saved density of a run without the coupling. The start from the density gives the values with the coupling, since it ended 76 meV per Np or Pu atom below the fresh start, which had a gap of 0.08 eV. These starts can't rule out a still lower state. Each run that read the density was on the DFT code, and its time includes a repeat of the run that saved it.", "The magnetic order is undecided, since the states that were compared may fill their orbitals differently. The values are for the one that ends lowest.", "This is the lowest state found from 13 collinear starts. With the two compared states relaxed and with the full k-points, the best other state lies 12.8 meV per Np or Pu atom higher. The gap depends on the magnetic order: on the k-points of the final runs in r²SCAN, an order with opposed spins at +12.8 meV per Np or Pu atom has a gap about 0.5 eV wider than the given order's.", "The rougher runs and the final ones disagree by far more than their k-points explain, so they probably reached different fillings of the orbitals. So the differences from parallel spins in rougher runs aren't couplings of the spins, and the order is in doubt.", "Two rougher runs on one structure, from the same starting spins, ended 29 meV per atom apart, probably in different states of the electrons, so the differences between the crystal's magnetic orders are in doubt."]}}